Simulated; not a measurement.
{"property": "capture of carriers at a defect's level", "host": "monoclinic HfO₂", "formula": "HfO2", "space_group": "P2_1/c", "defect": "W on a site of Hf next to a vacancy of O", "symbol": "W_Hf–v_O", "level": "(+2/+1)", "lies_on": "site 1 of O's 2 kinds (4 Hf at a mean 2.20 Å in the crystal)", "method": "Every value is calculated by DFT, and not measured, in our plane-wave PAW DFT code. Each is under its method's name: the screened hybrid HSE06; DD-r²SCAN, which is r²SCAN with a share of 1/ε∞ = 0.22 of unscreened exact exchange; the middle-range hybrid HISS; or plain r²SCAN, whose gap is too narrow. The cell has 144 sites, on r²SCAN's lattice, with one mean-value k-point and smooth cutoffs centred on 510 eV (HSE06 and HISS) and 540 eV (DD-r²SCAN and r²SCAN). Each charge's start came from a search of many sites, shapes and spins in r²SCAN and HSE06, on an earlier build. HSE06 relaxed those starts. To find two states that a downhill path joins, one charge's structure is then given the other charge and relaxed. Each method relaxed both states at those spins, and followed each along the line through the minima, with closed shells kept unpolarised. Lower electronic states were searched for at both minima's structures, and not at the other points. The points take a looser SCF tolerance than the default, which moved a test's energy by under 0.2 meV. Where the carrier leaves its orbital on the defect, the difference of the two curves is extended as a straight line. Levels have Kumagai and Oba's correction (Phys. Rev. B 89, 195205), and count from that method's own band edges. The ions beyond the cell are added, as a second vibration that a point charge displaces, to the relaxation energies, Huang–Rhys factors, light, barriers and cross-sections. Cross-sections follow Alkauskas, Yan and Van de Walle (Phys. Rev. B 90, 075202), on each method's anharmonic curves. All take HSE06's electron–phonon coupling with the bands within 26 meV of the edge, uncorrected for the cell's charge, and a point charge's Sommerfeld factor at HSE06's harmonic mean mass. That analysis is by our own code. There is no spin–orbit coupling, dispersion term, vibrational entropy or narrowing of the gap by vibrations.", "lab_check": {"result": "This kind missed most of the marks that were set before it was compared with measurements. Only its levels passed. The figures are HSE06's, mostly for Si, Ge and GaN, and no gate oxide or silicon nitride was checked.", "levels": "Passed in HSE06 and DD-r²SCAN, and missed in the other two. 55 of 57 were found, and missed by 0.13 eV on average (10% of the gap), and by up to 0.67. DD-r²SCAN's missed by 0.13, HISS's by 0.18 and r²SCAN's by 0.28. Differences within a host missed by 0.14 eV, which is 90% of their mean size, though those over 0.2 eV had the right sign in 93% of pairs. The only three in oxides (Ga₂O₃ and ZnO) were all about 0.4 eV too shallow (34 to 71% of their depth). HSE06's gaps of GaN and AlN are 8% too narrow, and the other hybrids' 5 to 16% too wide. Oxides' gaps may be further off.", "relaxation_energies": "Missed. 20 were too large by 0.17 eV on average (53% of the measured mean), as an offset and not a factor, and the other hybrids' were larger still. In GaN about 0.07 eV of that comes from how the measured ones are defined. Changes within a host were good to 28%, and those over 0.1 eV had the right sign in 96% of pairs. Ten phonon energies were 37% too low, largely as they leave out the ions beyond the cell.", "light": "Missed. All 16 energies were too low, by 0.45 eV on average (17%; DD-r²SCAN's missed by 12% and HISS's by 11%) and by up to 1.3 in ZnO, though changes over 0.2 eV within a host all had the right sign. Ten widths in GaN were within 11% on average, but their order was unreliable.", "cross_sections": "Missed badly. 30 of 44 got a value. The 16 that release under three times their relaxation energy were off by a median factor of 10, and by up to 10⁵. The other 14 were off by a median factor of about 6,000, and by up to 10¹⁰ or more, nearly all too low, as were all 7 at attractive centres.", "barriers": "Missed. The cross-sections' own had a value for only 11, which missed by 0.02 eV on average, or as much as their size. Of the 16 classical barriers on the curves, 8 were under 0.1 eV, and the rest were 0.12 to 2.3 eV. So a high barrier or a small cross-section here doesn't show that the real capture is slow."}, "known_error": "A random sample, of 69 levels of 25 defects, was repeated in HSE06 in a cell about twice as large, at one k-point. In gaps over 2 eV the levels moved by 0.3% of the gap on average, the relaxation energies by 1.5% of their mean and the barriers by 5% of theirs. In narrower gaps those were 1.3%, 7% and 27%, the last mostly in a few cases. Cross-sections typically moved under twofold, but at worst by over 10⁵ (in Ge). By the later, fuller set of those repeats, about one in nine distances between the minima, and one in seven Huang–Rhys factors, moved by 10% or more. Searching 26 crossings in all coordinates changed their barriers by about 20% of their mean, and lowered 5 by over 0.1 eV. In a small cell, VASP's HSE06 repeated 172 sums of the two relaxation energies to 0.3% of their mean in the wider gaps, and to 0.5% in the narrower. In one more it ended in another electronic state, and was 55% higher. A barrier that rests on an extended curve is rough. Searching 61 defects again, with three times the random moves, found a lower state at 7 of their 183 stable charges (4%).", "definitions": "Q is the mass-weighted distance along the straight line from the higher charge's minimum (x = 0) to the lower's (x = 1). A charge's relaxation energy is its energy at the other's structure above its own minimum. Its phonon energy is from the cell's curvature along Q about that minimum, and its Huang–Rhys factor counts the phonons in its relaxation. A barrier on the curves is the least classical energy at which the two states meet, with the carrier at its band's edge. Tunnelling or a crossing off the line can make a real activation energy far lower, and a repulsive centre's field adds to it. Marcus's is (released − λ)²/4λ, for the mean relaxation energy λ, where the two are within twofold. A capture is inverted if it releases more than the final charge's relaxation energy. Light's energies are vertical ones, between the level and that band's edge. They're given where they lie in the gap and both charges keep the carrier on the defect, and don't show that it glows. A width is at half height, for a Gaussian. It takes one vibration along the line for all those in the cell, and so is narrower than they would give wherever soft and stiff ones both take part. A cross-section is for direct capture by many phonons alone, into one final structure, and is the coefficient over √(3kT/m), with the density-of-states mass. It leaves out capture through excited or hydrogen-like states, other vibrations, Auger capture and light, so a real one can be far larger. The carrier is taken to be in its band, though many oxides trap holes by themselves. A host's atom between the sites, with an empty site beside it, has sometimes just swung aside by about 1 Å, with its bonds whole. A small v is a vacancy.", "notes_with_values_in_HSE06_unless_they_name_another_method": ["In this host HSE06 traps a hole with no defect, about 0.11 eV from its band's edge. So a defect binds one only by as much as its level is deeper than that.", "Some of these results are doubtful; see the notes after them."], "band_gap_eV": {"HSE06": 5.72, "DD-r²SCAN": 6.58, "HISS": 6.58, "r²SCAN": 4.59}, "level_above_valence_band_eV": {"HSE06": 3.08, "DD-r²SCAN": 3.59, "HISS": 3.77, "r²SCAN": 2.29}, "distance_between_the_minima_u½Å": {"HSE06": 3.63, "DD-r²SCAN": 3.66, "HISS": 3.8, "r²SCAN": 3.43}, "longest_move_of_an_atom_Å": {"HSE06": 0.16, "DD-r²SCAN": 0.17, "HISS": 0.18, "r²SCAN": 0.15}, "part_of_each_relaxation_energy_from_ions_beyond_the_cell_eV": 0.28, "states": [{"charge": 2, "net_spin_μB": 2, "structure_in_HSE06": "One W lies on a 7-fold site of Hf, with 6 O at 1.93 to 2.21 Å. A 4-fold site of O is empty, 2.23 Å from the W.", "relaxation_energy_eV": {"HSE06": 1.07, "DD-r²SCAN": 1.1, "HISS": 1.16, "r²SCAN": 0.98}, "phonon_energy_meV": {"HSE06": 22, "DD-r²SCAN": 22, "HISS": 22, "r²SCAN": 22}, "Huang_Rhys_factor": {"HSE06": 40.0, "DD-r²SCAN": 41.0, "HISS": 43.0, "r²SCAN": 36.0}}, {"charge": 1, "net_spin_μB": 1, "structure_in_HSE06": "One W lies on a 7-fold site of Hf, with 6 O at 1.94 to 2.20 Å. A 4-fold site of O is empty, 2.12 Å from the W.", "relaxation_energy_eV": {"HSE06": 1.11, "DD-r²SCAN": 1.12, "HISS": 1.19, "r²SCAN": 1.02}, "phonon_energy_meV": {"HSE06": 24, "DD-r²SCAN": 24, "HISS": 25, "r²SCAN": 24}, "Huang_Rhys_factor": {"HSE06": 37.0, "DD-r²SCAN": 38.0, "HISS": 40.0, "r²SCAN": 34.0}}], "electron_capture": {"reaction": "W_Hf–v_O(+2) + e⁻ → W_Hf–v_O(+1)", "centre": "attractive", "energy_released_eV": {"HSE06": 2.64, "DD-r²SCAN": 2.99, "HISS": 2.8, "r²SCAN": 2.3}, "Marcus's_barrier_eV": {"HSE06": 0.56, "DD-r²SCAN": 0.79, "HISS": 0.56, "r²SCAN": 0.42}, "emitted_light_eV": {"HSE06": 1.54, "DD-r²SCAN": 1.87, "HISS": 1.61, "r²SCAN": 1.28}, "its_width_at_0_K_eV": {"HSE06": 0.48, "DD-r²SCAN": 0.48, "HISS": 0.49, "r²SCAN": 0.47}, "absorbed_light_that_frees_the_carrier_eV": {"HSE06": 3.71, "DD-r²SCAN": 4.09, "HISS": 3.97, "r²SCAN": 3.28}, "doubts_on_the_cross_section": "An attractive centre often captures much faster through its hydrogen-like states.", "direct_multiphonon_cross_section_at_300_K_cm²": {"HSE06": 1.7e-20, "DD-r²SCAN": 6.6e-23, "HISS": 8.5e-21, "r²SCAN": 4.3e-19}, "its_range_among_the_hybrids_in_decades": 2.4, "in_HSE06": {"coupling_eV_per_u½Å": 0.0041, "coupling_taken_at": "W_Hf–v_O(+1)", "Sommerfeld_factor_at_300_K": 21.0, "coefficient_at_300_K_cm³_per_s": 1.6e-13, "cross_section_cm²": {"150 K": 1.7e-21, "450 K": 1.4e-19}, "its_activation_energy_near_300_K_eV": 0.12}}, "hole_capture": {"reaction": "W_Hf–v_O(+1) + h⁺ → W_Hf–v_O(+2)", "centre": "repulsive", "energy_released_eV": {"HSE06": 3.08, "DD-r²SCAN": 3.59, "HISS": 3.77, "r²SCAN": 2.29}, "Marcus's_barrier_eV": {"HSE06": 0.91, "DD-r²SCAN": 1.38, "HISS": 1.43, "r²SCAN": 0.41}, "emitted_light_eV": {"HSE06": 2.01, "DD-r²SCAN": 2.49, "HISS": 2.61, "r²SCAN": 1.3}, "its_width_at_0_K_eV": {"HSE06": 0.48, "DD-r²SCAN": 0.48, "HISS": 0.49, "r²SCAN": 0.46}, "absorbed_light_that_frees_the_carrier_eV": {"HSE06": 4.18, "DD-r²SCAN": 4.71, "HISS": 4.96, "r²SCAN": 3.3}, "direct_multiphonon_cross_section_at_300_K_cm²": {"HSE06": "under 1e-24", "DD-r²SCAN": "under 1e-24", "HISS": "under 1e-24", "r²SCAN": 1.4e-23}, "in_HSE06": {"coupling_eV_per_u½Å": 0.0034, "coupling_taken_at": "W_Hf–v_O(+2)", "Sommerfeld_factor_at_300_K": 0.0014}}, "agreement_between_methods": {"the_level_lies": {"in the gap's upper half": "HSE06, DD-r²SCAN and HISS", "in the gap's lower half": "r²SCAN"}, "the_lower_barrier_on_the_curves_is": {"the electron's": "HSE06, DD-r²SCAN and HISS", "neither, within 0.05 eV or both too high": "r²SCAN"}, "the_electron's_capture_is": {"inverted": "HSE06, DD-r²SCAN, HISS and r²SCAN"}, "the_hole's_capture_is": {"inverted": "HSE06, DD-r²SCAN, HISS and r²SCAN"}, "range_of_λ_among_the_hybrids_as_percent_of_its_mean": 8}, "atoms_in_HSE06": {"orbital_that_takes_the_carrier": "By Löwdin's projections at x = 0.5 and one k-point, which can make like atoms differ, it has 40% on W1 (mostly d), 16% on Hf1 (mostly d), 10% on Hf3 (mostly d) and 10% on Hf2 (mostly d), and 2% on the half of the atoms that is furthest from the defect.", "bonds_and_near_distances_that_change_most_Å_from_+2_to_+1": ["Hf3–Hf1 3.820 → 3.598", "Hf3–W1 3.587 → 3.374", "Hf1–W1 3.576 → 3.388", "O7–Hf6 2.494 → 2.344", "Hf4–O3 2.208 → 2.113", "O9–Hf3 2.168 → 2.254", "O2–W1 1.989 → 2.061", "Hf1–O10 2.023 → 2.091", "O7–Hf5 2.244 → 2.185"], "shortest_distances_between_a_vacancy's_neighbours_Å": ["Hf–W 3.59 → 3.37 (3.41 in the perfect crystal)", "Hf–W 3.58 → 3.39 (3.44 in the perfect crystal)", "Hf–W 3.62 → 3.47 (3.46 in the perfect crystal)", "Hf–Hf 3.67 → 3.52 (3.44 in the perfect crystal)", "Hf–Hf 3.82 → 3.60 (3.56 in the perfect crystal)", "Hf–Hf 4.26 → 4.09 (4.02 in the perfect crystal)"], "columns": "atom | place at x = 0, in Å from the defect's middle | move to x = 1, in Å | moments at x = 0 and 1, in μB | Bader charges likewise", "nearest_atoms": ["W1 | 0.81 -0.56 -0.52 | -0.07 0.06 0.05 | 1.38 0.84 | 2.45 2.02", "O1 | 1.94 0.84 -1.21 | -0.04 0.03 0.04 | 0.04 0.04 | -1.28 -1.28", "O2 | 2.42 -1.66 -0.14 | -0.02 0.00 0.01 | 0.08 0.03 | -1.29 -1.30", "O3 | 1.33 0.10 1.29 | 0.10 -0.03 0.05 | 0.06 0.01 | -1.33 -1.33", "O4 | 0.16 -1.97 -1.84 | -0.02 0.02 0.02 | 0.03 0.02 | -1.36 -1.36", "O5 | -0.37 0.47 -1.95 | 0.01 -0.01 -0.05 | 0.04 0.02 | -1.39 -1.38", "O6 | -0.30 -2.01 0.73 | 0.01 -0.03 0.00 | 0.04 0.02 | -1.39 -1.39", "Hf1 | -1.52 2.11 -1.01 | 0.06 -0.07 0.08 | 0.07 -0.02 | 2.72 2.65", "O7 | -0.42 2.81 0.71 | 0.04 0.15 0.01 | 0.02 0.00 | -1.44 -1.44", "Hf2 | -1.96 -1.09 1.76 | 0.05 0.05 -0.04 | 0.05 -0.01 | 2.71 2.68", "Hf3 | 0.41 1.68 2.26 | -0.04 -0.07 -0.12 | 0.04 -0.01 | 2.76 2.69", "O8 | -1.19 0.48 2.98 | -0.02 0.01 0.03 | 0.01 0.00 | -1.43 -1.43", "Hf4 | 3.21 -0.98 1.72 | 0.01 -0.02 -0.01 | 0.02 0.01 | 2.79 2.78", "O9 | -0.74 3.15 3.35 | -0.01 0.00 0.00 | 0.00 0.00 | -1.41 -1.41", "Hf5 | -1.90 4.18 1.70 | 0.01 0.01 0.01 | 0.00 0.00 | 2.78 2.78", "O10 | -2.22 2.73 -2.81 | 0.04 -0.04 0.02 | 0.00 0.00 | -1.34 -1.35", "Hf6 | 0.80 4.63 -0.48 | -0.02 -0.01 0.01 | 0.00 0.00 | 2.77 2.77"]}, "curves_in_HSE06": {"columns": "x | Q in u½Å | the cell's energy in eV above its own minimum, of W_Hf–v_O(+2) | of W_Hf–v_O(+1). Brackets mark a point that the curve leaves out, as one charge's electrons are changing their state there or before it, and a dash one that wasn't obtained.", "points": ["-1.84 | -6.68 | 2.612 | –", "-1.37 | -4.98 | 1.413 | (3.795)", "-0.91 | -3.29 | 0.605 | 2.683", "-0.43 | -1.57 | 0.137 | 1.600", "0.00 | 0.00 | 0.000 | 0.824", "0.25 | 0.91 | 0.047 | 0.480", "0.50 | 1.82 | 0.189 | 0.221", "0.75 | 2.72 | 0.433 | 0.057", "1.00 | 3.63 | 0.783 | 0.000", "1.39 | 5.07 | 1.568 | 0.152", "1.78 | 6.46 | 2.622 | 0.612", "2.17 | 7.87 | 3.975 | 1.410", "2.56 | 9.31 | 5.677 | 2.610"]}, "host_crystal": {"primitive_cell_Å": ["5.1136 0.0000 -0.0068", "0.0000 5.1816 0.0000", "-0.8647 0.0000 5.2237"], "supercell_matrix": [[-1, 2, -1], [1, 2, 1], [2, -1, -1]], "nearest_image_Å": 12.4, "means_over_directions_in_r²SCAN": {"optical_permittivity": 4.55, "static_permittivity": 17.6, "mean_longitudinal_optical_phonon_meV": 83}, "masses_of_one_band_and_valley_in_HSE06": {"electron": {"density_of_states": 1.6, "harmonic_mean": 1.3}, "hole": {"density_of_states": 3.1, "harmonic_mean": 2.7}}}, "notes_on_the_results": {"notes_with_values_in_HSE06_unless_they_name_another_method": ["This W_Hf–v_O(+2) lies 0.41 eV above the lowest that was found at that charge, which lies on site 2 of O's 2 kinds (3 Hf at a mean 2.08 Å in the crystal). The level between the two charges' lowest states, which needs a change of site, is at 3.49 eV from the valence band's edge."]}, "run_times": ["HSE06 relaxation and search for lower electronic states in our DFT code, 4 runs (143 atoms): 36 to 54 s each on one H100.", "HSE06 in our DFT code: both charges' relaxations, the points of both curves, and the searches for lower electronic states (143 atoms): 383 s on one H100.", "HSE06 relaxation of the perfect supercell, and band edges in the primitive cell, in our DFT code (144 atoms): 19 s on one H200.", "HSE06 electron–phonon couplings with the band edges in our DFT code (143 atoms): 219 s on one H100.", "DD-r²SCAN in our DFT code: both charges' relaxations, the points of both curves, and the searches for lower electronic states (143 atoms): 478 s on one H100.", "DD-r²SCAN relaxation of the perfect supercell, and band edges in the primitive cell, in our DFT code (144 atoms): 17 s on one H200.", "HISS in our DFT code: both charges' relaxations, the points of both curves, and the searches for lower electronic states (143 atoms): 456 s on one H100.", "HISS relaxation of the perfect supercell, and band edges in the primitive cell, in our DFT code (144 atoms): 49 s on one H200.", "r²SCAN in our DFT code: both charges' relaxations, the points of both curves, and the searches for lower electronic states (143 atoms): 2,213 s on 32 vCPUs (AMD EPYC 9755).", "r²SCAN relaxation of the perfect supercell, and band edges in the primitive cell, in our DFT code (144 atoms): 20 s on 32 vCPUs (AMD EPYC)."]}